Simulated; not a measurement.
{"formula": "V3Rh4Zn", "space_group": "Pmma", "property": "orbital make-up of the electronic states", "method": {"name": "r²SCAN, with Löwdin's projections of the states", "program": "our DFT code", "known_error": "In our tests on 61 crystals, our DFT code and VASP agreed within 0.05 eV on a centre and 1 point on a share nine times in ten, but another choice of orbitals often changes a share by 10 to 60% of itself, and typically moves a centre by 0.1 eV, or by 0.3 for an early metal's d and 0.7 for a metal's p."}, "notes": ["Our DFT code projects the states on free atoms' orbitals, made orthogonal by Löwdin's method, and our own script averages over energy, so counts and shares are approximate.", "A shell's centre is the mean energy of the middle 80% of its filled states, over all its element's atoms, and its marks are the means around their 10% and 90% points. Its count includes its share of the bonds, so a formally empty shell has one too.", "In our tests against measurement (in arXiv:1505.05245 and arXiv:2007.11150), r²SCAN put the d states of Zn and Cd 1.6 to 3.2 eV too high.", "Energies are from the Fermi level, and states are counted down to −12 eV, or −17 for V 3d and Zn 3d. A shell may have gaps between its marks, so its centre is a mean and needn't be a level. Weight in a distant band can pull a mark far out, and the centre too.", "Densities of states are of both spins, and are converged to about 5%, except beside narrow peaks and in dips. Those at the Fermi level are averaged over about 0.1 eV, so beside a steep edge they take in its tail.", "The rest of the states lies in shells that aren't named, such as most elements' outer s, or in no orbital, as between the atoms. Most metals' empty p shells aren't projected on, so their neighbours' counts and shares take in part of that weight.", "The remaining notes are on the crystal's structure and ground state.", "r²SCAN can give a metal moments that are too large, or that the real one lacks, and can choose the wrong order."], "caution": "The crystal's structure or ground state is in some doubt; see the notes after the results.", "structure": {"cell": {"a": 8.676, "b": 5.562, "c": 4.474}, "sites": [["V", "2a", 0, 0, 0], ["V", "2e", 0.25, 0, 0.3816], ["V", "2f", 0.25, 0.5, 0.3745], ["Rh", "4h", 0, 0.2471, 0.5], ["Rh", "4k", 0.25, 0.252, 0.8856], ["Zn", "2b", 0, 0.5, 0]], "relaxed_in": "r²SCAN", "starting_structure": "a calculated one from the Alexandria database"}, "values": {"filled_shells": {"V 3d": {"electrons_per_atom": 3.8, "centre_eV": -2.2, "lower_mark_eV": -4.7, "upper_mark_eV": -0.4}, "Rh 4d": {"electrons_per_atom": 8.3, "centre_eV": -3.19, "lower_mark_eV": -5.0, "upper_mark_eV": -1.2}, "Zn 3d": {"electrons_per_atom": 9.9, "centre_eV": -7.43, "lower_mark_eV": -7.5, "upper_mark_eV": -6.7}}, "states_at_the_fermi_level_per_eV_per_atom": 0.52, "mean_states_per_eV_per_atom_in_ranges_from_the_fermi_level": {"−1.5 to 0 eV": 0.88, "−0.3 to 0 eV": 0.58, "0 to 0.3 eV": 0.69, "0 to 1.5 eV": 1.21}, "shares_at_the_fermi_level_percent": {"V 3d": 57, "Rh 4d": 29, "the rest": 14}, "states_at_the_fermi_level_per_eV_per_atom_of_its_element": {"V 3d": 0.79, "Rh 4d": 0.3, "Zn 3d": 0.014}}, "ground_state": {"method": "r²SCAN", "program": "our DFT code", "energy_above_hull_meV_per_atom": 57, "magnetic_order": "antiferromagnetic"}, "notes_on_the_results": {"notes": ["Within 1.5 eV of the Fermi level the density of states, per eV and atom and averaged over about 0.1 eV, is highest (1.64) at +1.00 eV. Within 1.5 eV of the Fermi level it is lowest (0.50) at −0.05 eV.", "The remaining notes are on the crystal's structure and ground state.", "In its magnetic order, a distortion shifts atoms by up to 0.02 Å, which is averaged out in the structure that is given."]}, "run_times": {"this_property": ["Our DFT code, r²SCAN single point with density of states (32 atoms, 100 k-points, 800-point k-mesh for the density of states, spin-polarised): 15 min on 16 vCPUs (Intel Xeon)."]}}